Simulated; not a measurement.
{"material": "amorphous Y₂O₃ on InAs", "family": "amorphous insulators on silicon, germanium and other cubic channels", "design": {"channel": "InAs", "host": "Y", "guest": "Y", "share": 0.3, "nitrogen": 0}, "what": "band alignment of amorphous Y₂O₃ and InAs(001), as the mean of 10 stacks", "method": "A stack is periodic, with two abrupt interfaces on InAs(001), and has no native oxide, interlayer, hydrogen or fixed charge. Both of the channel's faces end in In. The insulator has just enough extra anions to take the electrons of the faces' cut bonds. The insulator was melted and quenched between the faces by the learned potential PET-MAD, with every mass set to 25 u, under restraints that keep the channel whole, its back bonds free of anions, the anions apart and the film unpolarised. Then r²SCAN relaxed it for up to about eight steps at one k-point, with the channel's inner planes held, and lined up the two sides by the potentials at their atoms. The insulator's edges are medians over 6 cells of the glass alone, which PET-MAD quenched and r²SCAN relaxed. They are from PBE0 with 1/ε∞ of exact exchange, in one snapshot of PET-MAD's zero-point and 300 K vibrations. The channel's edges are HSE06's at r²SCAN's lattice, with the valence edge raised as spin–orbit coupling raises r²SCAN's. The code is our DFT code, but for the channel's lattice and spin–orbit shift and the glass's ε∞, which are VASP's. The optical permittivity is from r²SCAN in VASP.", "check_against_measurements": {"summary": "This method failed its check, against internal photoemission from one group on 12 channels and photoemission from seven groups on silicon. Between channels, a change in the insulator's conduction edge over the channel's valence edge was 0.68 eV off (root mean square), where 0.5 was allowed and predicting no change gives 0.70. A change of insulator was 0.69 eV off for electrons, against 0.64, and 0.87 for holes, against 0.92. Without silica, both were about twice as far off as predicting no change. Against internal photoemission, the conduction edges of insulators other than silica lay 0.5 eV too low on silicon, on average, and 0.5 eV too high on germanium. Barriers for holes were 0.7 eV too high on average, and Al₂O₃'s and HfO₂'s on silicon 0.9 to 2.3 eV too high. Nine of the alloy channels weren't compared, SiGe among them. The channel's gap, which the barrier for electrons subtracts, is unchecked, as are the density, the permittivity and the bonds.", "properties": {}}, "caveats": ["The potential feels no long-range field, and it sets where the ions near the interface end up, and so the interface's dipole. Melting eight pairs again in r²SCAN moved their mean barriers by up to 0.7 eV, and the standard errors leave that out.", "A stack has a gap if r²SCAN gives it over 0.3 eV at its one k-point. The others are averaged in, and the mean is unsound if they are the majority.", "By our own rule, a cell is partly crystallised if its cations' strongest Bragg peak is over half a perfect crystal's. Glassy ones have 0.15 to 0.4 of it, and some lie between.", "The hybrid's gaps of these glasses can miss those of real films by about 2 eV either way. Silica's is 9.9 eV against a measured 8.9 (Afanas'ev and Stesmans, 2000)."], "percent_of_stacks_with_a_gap": 100.0, "channel_gap_ev": 0.236, "values": {"electron_barrier_ev": 2.838, "hole_barrier_ev": 2.389, "insulator_gap_ev": 5.463, "density_g_cm3": 4.997, "optical_permittivity": 3.81}, "standard_errors_of_sampling": {"electron_barrier_ev": 0.081, "hole_barrier_ev": 0.061, "insulator_gap_ev": 0.091, "density_g_cm3": 0.03, "optical_permittivity": 0.018}, "standard_deviation_between_stacks_ev": 0.164, "with_the_glass_edges_from": {"r2scan": {"electron_barrier_ev": 2.175, "hole_barrier_ev": 1.349}, "hse06": {"electron_barrier_ev": 2.445, "hole_barrier_ev": 2.073}, "dielectric_dependent_pbe0_at_rest": {"electron_barrier_ev": 2.823, "hole_barrier_ev": 2.549}}, "partly_crystallised_but_counted_with_the_rest": {"stacks": "2 of 10", "cells_of_the_glass": "3 of 6"}, "definitions": "The barrier for holes is the channel's valence edge less the insulator's, and that for electrons is the insulator's conduction edge less the channel's. By our own rule, the glass's valence edge passes over one filled level for every 20 anions, which in oxides usually puts it 0.2 to 0.7 eV under the highest, and with nitrogen can put it further. Its conduction edge passes over up to as many empty levels that are spread over fewer than ten atoms.", "run_times": ["r²SCAN and HSE06 on the channel's crystal in our DFT code (8 atoms): 52 s on 16 vCPUs (AMD EPYC).", "melt, quench and vibrations of the glass with PET-MAD, 6 runs (100 atoms): 794 to 1,457 s each on 4 vCPUs (AMD EPYC, Intel Xeon).", "r²SCAN relaxation of the glass in our DFT code, 6 runs (100 atoms): 71 to 793 s each on 16 vCPUs (AMD EPYC, Intel Xeon).", "levels of the glass in our DFT code, once with HSE06 and twice with dielectric-dependent PBE0, 6 runs (100 atoms): 268 to 374 s each on 16 vCPUs (AMD EPYC, Intel Xeon).", "melt and quench of the insulator on the channel with PET-MAD, 10 runs (245 atoms): 550 to 1,357 s each on 16 vCPUs (AMD EPYC, Intel Xeon).", "r²SCAN relaxation of the stack in our DFT code, 10 runs (245 atoms): 278 to 586 s each on 16 vCPUs (AMD EPYC, Intel Xeon)."]}